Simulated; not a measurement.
{"material": "amorphous Sc₀.₉Al₀.₁O₁.₅ on Si", "family": "amorphous insulators on silicon, germanium and other cubic channels", "design": {"channel": "Si", "host": "Sc", "guest": "Al", "share": 0.1, "nitrogen": 0}, "what": "one cell of amorphous Sc₀.₉Al₀.₁O₁.₅", "formula": "Al4Sc38O63", "method": "Quenched from the melt with the learned potential PET-MAD, which also gave the vibrations, and relaxed with its cell in r²SCAN (our DFT code). The gap with vibrations is from one snapshot, so its difference from the gap at rest is noisy. A gap is at Γ. It passes over one filled level for every 20 anions, and up to as many empty ones that are spread over fewer than ten atoms. Our DFT code is version 0.2.0, and VASP is version 6.6.1, in our patched build r10. PET-MAD gives forces in two ways, as the gradient of its energy and by a quicker direct prediction, which needn't agree with it. This cell was quenched with the gradient, and the glasses in the method's own check against measurements with the direct forces. The optical permittivity is from r²SCAN in VASP.", "check_against_measurements": {"summary": "This method failed its check, against internal photoemission from one group on 12 channels and photoemission from seven groups on silicon. Between channels, a change in the insulator's conduction edge over the channel's valence edge was 0.68 eV off (root mean square), where 0.5 was allowed and predicting no change gives 0.70. A change of insulator was 0.69 eV off for electrons, against 0.64, and 0.87 for holes, against 0.92. Without silica, both were about twice as far off as predicting no change. Against internal photoemission, the conduction edges of insulators other than silica lay 0.5 eV too low on silicon, on average, and 0.5 eV too high on germanium. Barriers for holes were 0.7 eV too high on average, and Al₂O₃'s and HfO₂'s on silicon 0.9 to 2.3 eV too high. Nine of the alloy channels weren't compared, SiGe among them. The channel's gap, which the barrier for electrons subtracts, is unchecked, as are the density, the permittivity and the bonds.", "properties": {}}, "caveats": ["By our own rule, a cell is partly crystallised if its cations' strongest Bragg peak is over half a perfect crystal's. Glassy ones have 0.15 to 0.4 of it, and some lie between.", "The hybrid's gaps of these glasses can miss those of real films by about 2 eV either way. Silica's is 9.9 eV against a measured 8.9 (Afanas'ev and Stesmans, 2000)."], "quench_ps": 13.8, "partly_crystallised": false, "density_g_cm3": 3.485, "optical_permittivity_zz": 3.941, "gap_ev": {"r2scan": 4.368, "hse06": 5.506, "dielectric_dependent_pbe0": 6.289, "dielectric_dependent_pbe0_with_vibrations": 6.127}, "cations": {"Al": {"anions_around": 4.5, "median_bond_angstrom": 1.802}, "Sc": {"anions_around": 5.711, "median_bond_angstrom": 2.098}}, "largest_force_left_ev_angstrom": 0.017, "structure_from_learned_potential": {"lattice_angstrom": [[11.044, 0.0, 0.0], [0.0, 11.044, 0.0], [0.0, 0.0, 11.044]], "sites_fractional": [["Sc", 0.6098, 0.764, 0.2878], ["O", 0.0212, 0.3449, 0.5353], ["Sc", 0.052, 0.5459, 0.8882], ["Sc", 0.5255, 0.4669, 0.6546], ["Al", 0.9668, 0.0519, 0.9258], ["Sc", 0.9492, 0.208, 0.2145], ["O", 0.0077, 0.1871, 0.8402], ["Sc", 0.3873, 0.1647, 0.0689], ["Sc", 0.1457, 0.0238, 0.1225], ["O", 0.9823, 0.6273, 0.2893], ["Sc", 0.1944, 0.4074, 0.1037], ["O", 0.3618, 0.5077, 0.0532], ["O", 0.7126, 0.787, 0.1386], ["O", 0.6146, 0.0779, 0.785], ["O", 0.5544, 0.5737, 0.2502], ["O", 0.695, 0.9109, 0.3403], ["O", 0.5388, 0.5628, 0.5053], ["Sc", 0.5032, 0.2197, 0.4653], ["O", 0.3431, 0.7055, 0.5908], ["O", 0.0891, 0.4971, 0.7092], ["Sc", 0.8941, 0.4924, 0.1505], ["Sc", 0.1837, 0.214, 0.8818], ["O", 0.7371, 0.6726, 0.4136], ["Al", 0.949, 0.7908, 0.7569], ["Sc", 0.8132, 0.9453, 0.1909], ["O", 0.4695, 0.8309, 0.1747], ["Sc", 0.0735, 0.9585, 0.3972], ["O", 0.6906, 0.0285, 0.0958], ["O", 0.2048, 0.5256, 0.4766], ["O", 0.8282, 0.0611, 0.6341], ["O", 0.3634, 0.2041, 0.8795], ["O", 0.782, 0.5803, 0.0319], ["Sc", 0.2456, 0.0952, 0.5655], ["O", 0.3428, 0.8929, 0.7724], ["Sc", 0.8635, 0.2904, 0.8957], ["O", 0.8964, 0.464, 0.8447], ["Sc", 0.7853, 0.009, 0.4549], ["Sc", 0.3312, 0.8789, 0.2896], ["Sc", 0.4897, 0.4085, 0.178], ["O", 0.4597, 0.797, 0.4077], ["O", 0.0668, 0.5479, 0.0765], ["O", 0.5546, 0.3457, 0.3444], ["Sc", 0.7068, 0.5098, 0.8747], ["Sc", 0.2276, 0.2228, 0.297], ["O", 0.0988, 0.7819, 0.7072], ["Sc", 0.0277, 0.4728, 0.3983], ["O", 0.648, 0.1238, 0.4915], ["O", 0.9377, 0.8114, 0.1042], ["Sc", 0.6944, 0.189, 0.6593], ["O", 0.181, 0.3991, 0.9178], ["O", 0.9291, 0.8539, 0.4149], ["O", 0.8186, 0.7977, 0.6673], ["O", 0.8988, 0.3245, 0.077], ["Sc", 0.4149, 0.875, 0.5656], ["Sc", 0.9845, 0.1812, 0.648], ["O", 0.1819, 0.2151, 0.6895], ["O", 0.3445, 0.4437, 0.6838], ["O", 0.5607, 0.8039, 0.6654], ["Sc", 0.203, 0.3732, 0.5945], ["Sc", 0.373, 0.6262, 0.424], ["Sc", 0.3703, 0.6928, 0.0903], ["O", 0.8404, 0.2947, 0.6869], ["O", 0.809, 0.1081, 0.9028], ["O", 0.5175, 0.5466, 0.8221], ["Sc", 0.3415, 0.4803, 0.8656], ["Sc", 0.1924, 0.8458, 0.8645], ["O", 0.4188, 0.06, 0.6084], ["O", 0.9434, 0.5925, 0.5237], ["O", 0.2157, 0.7792, 0.033], ["O", 0.3207, 0.061, 0.2117], ["O", 0.536, 0.2629, 0.0829], ["Sc", 0.9094, 0.4625, 0.6547], ["O", 0.4839, 0.0325, 0.9803], ["Sc", 0.7608, 0.9516, 0.781], ["Al", 0.8234, 0.7403, 0.0109], ["O", 0.9433, 0.9328, 0.8258], ["Sc", 0.6415, 0.1517, 0.9744], ["O", 0.193, 0.2116, 0.0722], ["Sc", 0.0865, 0.726, 0.1633], ["O", 0.946, 0.697, 0.8859], ["O", 0.2646, 0.6426, 0.8268], ["O", 0.9647, 0.0648, 0.0888], ["Sc", 0.1864, 0.6376, 0.6445], ["O", 0.2975, 0.2404, 0.4654], ["O", 0.2884, 0.6863, 0.265], ["Sc", 0.5858, 0.8802, 0.0344], ["O", 0.5554, 0.3004, 0.6135], ["O", 0.8334, 0.4367, 0.3141], ["O", 0.146, 0.0145, 0.932], ["O", 0.3337, 0.3341, 0.2087], ["Sc", 0.6892, 0.6951, 0.5958], ["O", 0.0915, 0.1093, 0.2857], ["O", 0.4756, 0.7539, 0.9543], ["Al", 0.898, 0.6981, 0.4094], ["O", 0.2604, 0.9386, 0.4578], ["O", 0.7201, 0.5365, 0.6833], ["Sc", 0.4357, 0.0569, 0.7993], ["O", 0.1456, 0.8824, 0.2437], ["O", 0.6863, 0.3341, 0.8937], ["O", 0.8588, 0.0892, 0.3145], ["Sc", 0.4421, 0.7258, 0.7872], ["O", 0.7255, 0.828, 0.911], ["O", 0.087, 0.3557, 0.2609], ["Sc", 0.6627, 0.4925, 0.3722], ["O", 0.0662, 0.0643, 0.5403]]}, "structure_after_r2scan": {"lattice_angstrom": [[10.971, 0.093, -0.084], [0.093, 11.007, -0.027], [-0.084, -0.027, 11.147]], "sites_fractional": [["Sc", 0.6098, 0.7656, 0.2876], ["O", 0.0203, 0.3445, 0.5357], ["Sc", 0.0497, 0.545, 0.8884], ["Sc", 0.5247, 0.4712, 0.6528], ["Al", 0.969, 0.0513, 0.9261], ["Sc", 0.9476, 0.209, 0.2149], ["O", 0.0072, 0.1853, 0.839], ["Sc", 0.3887, 0.1664, 0.071], ["Sc", 0.1477, 0.0267, 0.1212], ["O", 0.9823, 0.6265, 0.29], ["Sc", 0.1952, 0.4072, 0.1021], ["O", 0.3629, 0.506, 0.0543], ["O", 0.7135, 0.7868, 0.1396], ["O", 0.6125, 0.0788, 0.785], ["O", 0.5573, 0.5741, 0.2458], ["O", 0.6952, 0.9128, 0.339], ["O", 0.537, 0.5609, 0.501], ["Sc", 0.503, 0.2252, 0.4609], ["O", 0.3411, 0.7062, 0.589], ["O", 0.0874, 0.4958, 0.7105], ["Sc", 0.8962, 0.4936, 0.1507], ["Sc", 0.1832, 0.2161, 0.8818], ["O", 0.7357, 0.673, 0.4119], ["Al", 0.9487, 0.7889, 0.7578], ["Sc", 0.8148, 0.9434, 0.1911], ["O", 0.4679, 0.8333, 0.1764], ["Sc", 0.0674, 0.9648, 0.3912], ["O", 0.6924, 0.0296, 0.0953], ["O", 0.2035, 0.5237, 0.4783], ["O", 0.8267, 0.0596, 0.6359], ["O", 0.3641, 0.2086, 0.8818], ["O", 0.783, 0.5806, 0.0297], ["Sc", 0.2444, 0.096, 0.5623], ["O", 0.3422, 0.8912, 0.7774], ["Sc", 0.8637, 0.2898, 0.8977], ["O", 0.896, 0.461, 0.843], ["Sc", 0.7864, 0.0078, 0.4553], ["Sc", 0.3304, 0.8815, 0.2911], ["Sc", 0.4921, 0.409, 0.1763], ["O", 0.4602, 0.797, 0.4092], ["O", 0.0663, 0.5482, 0.0761], ["O", 0.5575, 0.3469, 0.3426], ["Sc", 0.7076, 0.5106, 0.8732], ["Sc", 0.2297, 0.2262, 0.2964], ["O", 0.099, 0.7751, 0.7122], ["Sc", 0.0275, 0.4711, 0.3994], ["O", 0.6458, 0.1234, 0.4908], ["O", 0.9379, 0.8101, 0.1026], ["Sc", 0.6912, 0.1887, 0.6593], ["O", 0.1821, 0.4007, 0.9176], ["O", 0.93, 0.8518, 0.4153], ["O", 0.8174, 0.7996, 0.6677], ["O", 0.9012, 0.3257, 0.076], ["Sc", 0.4139, 0.873, 0.567], ["Sc", 0.9823, 0.1793, 0.6489], ["O", 0.1817, 0.2132, 0.6901], ["O", 0.3412, 0.4502, 0.6842], ["O", 0.559, 0.7984, 0.6673], ["Sc", 0.2023, 0.3712, 0.5958], ["Sc", 0.3702, 0.6273, 0.4253], ["Sc", 0.3719, 0.6914, 0.0936], ["O", 0.8375, 0.2948, 0.6837], ["O", 0.8097, 0.1075, 0.9018], ["O", 0.5189, 0.545, 0.823], ["Sc", 0.3464, 0.4767, 0.8677], ["Sc", 0.1918, 0.8432, 0.8667], ["O", 0.4152, 0.0561, 0.6137], ["O", 0.938, 0.5896, 0.522], ["O", 0.2145, 0.7748, 0.0337], ["O", 0.3225, 0.063, 0.2126], ["O", 0.5386, 0.264, 0.0811], ["Sc", 0.9083, 0.4615, 0.6538], ["O", 0.4836, 0.0334, 0.9797], ["Sc", 0.7608, 0.9532, 0.7835], ["Al", 0.8222, 0.7406, 0.0095], ["O", 0.9463, 0.9303, 0.8282], ["Sc", 0.6415, 0.1518, 0.9723], ["O", 0.193, 0.2135, 0.0703], ["Sc", 0.0881, 0.7252, 0.1652], ["O", 0.9406, 0.6954, 0.8847], ["O", 0.2707, 0.6422, 0.828], ["O", 0.9655, 0.0669, 0.0878], ["Sc", 0.1922, 0.6315, 0.6503], ["O", 0.2983, 0.2418, 0.4658], ["O", 0.2875, 0.687, 0.2651], ["Sc", 0.584, 0.8813, 0.0377], ["O", 0.5525, 0.3038, 0.6107], ["O", 0.8352, 0.4335, 0.3109], ["O", 0.1474, 0.0146, 0.9341], ["O", 0.3376, 0.331, 0.2061], ["Sc", 0.6902, 0.6954, 0.5939], ["O", 0.0944, 0.1146, 0.2821], ["O", 0.4768, 0.751, 0.9599], ["Al", 0.8973, 0.6974, 0.4087], ["O", 0.2589, 0.9419, 0.4547], ["O", 0.7182, 0.5379, 0.6825], ["Sc", 0.4325, 0.0573, 0.8006], ["O", 0.144, 0.8859, 0.2414], ["O", 0.6857, 0.3342, 0.892], ["O", 0.8688, 0.0821, 0.3177], ["Sc", 0.4438, 0.7263, 0.7932], ["O", 0.7223, 0.8306, 0.9122], ["O", 0.0886, 0.3583, 0.2589], ["Sc", 0.664, 0.4932, 0.3699], ["O", 0.0633, 0.0659, 0.537]]}, "run_times": ["r²SCAN and HSE06 on the channel's crystal in our DFT code (8 atoms): 26 s on 16 vCPUs (Intel Xeon).", "melt and quench of the insulator on the channel with PET-MAD, 10 runs (224 atoms): 594 to 1,615 s each on 16 vCPUs (AMD EPYC, Intel Xeon).", "r²SCAN relaxation of the stack in our DFT code, 10 runs (224 atoms): 100 to 568 s each on 16 vCPUs (AMD EPYC, Intel Xeon).", "melt, quench and vibrations of the glass with PET-MAD, on its energy's gradient, 6 runs (105 atoms): 2,249 to 2,988 s each on 4 vCPUs (Intel Xeon).", "r²SCAN relaxation of the glass in our DFT code, 6 runs (105 atoms): 82 to 464 s each on 16 vCPUs (AMD EPYC, Intel Xeon).", "levels of the glass in our DFT code, once with HSE06 and twice with dielectric-dependent PBE0, 6 runs (105 atoms): 220 to 344 s each on 16 vCPUs (AMD EPYC)."]}